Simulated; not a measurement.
{"fragment": "SiHOC(CH3)(CHC(CH3)(O))", "formula": "SiC5H8O2", "face": "Ru(10-15)", "about": "Part of a network of reactions for the thermal atomic layer deposition of Ru on itself. The slab was cut from the crystal at rev-vdW-DF2's lattice (a = 2.711, c = 4.276 Å), and is 7.2 Å thick, with its lowest 50% of atoms held. It has narrow (0001) terraces, between steps of both close-packed sorts. In rev-vdW-DF2's tests of this slab with Cl, CO and an adatom, a finer k-mesh than the energies' moved an energy of adsorption by up to 0.01 eV (0.6%), a wider cell (where the site was the same) by 0.01 eV (0.6%), and more held layers by 0.13 eV (7.0%), where the percentages are of those energies' mean size.", "method": "Plane-wave PAW DFT. rev-vdW-DF2 made the structures and vibrations, from starts that learned potentials proposed, and r²SCAN+rVV10, optB88-vdW and RPBE are single points on those structures. optB88-vdW is close kin to rev-vdW-DF2, so their agreement shows little, and RPBE has no dispersion, so it binds large fragments too weakly. A star marks what is adsorbed. Each fragment is alone in its cell on a clean face, where a film that grows is crowded and rough. Energies are electronic, with no zero-point energy unless they say so. The slab is Ru80, with its lowest 40 atoms held, in a cell of 1.35 nm² by 25 Å, with a dipole correction. Its k-mesh is 2×2 shifted for structures and 3×3 for energies, which are extrapolated from a Gaussian smearing of 0.2 eV. Each energy had a search for lower electronic states. rev-vdW-DF2's also tested for a magnet, and the other methods have spin only where it found one. Free molecules and solids were relaxed in rev-vdW-DF2 too, in cells and meshes of their own, and each method has one cutoff for them and the slab. Atoms count as bonded within 1.22 times the sum of their covalent radii plus 0.1 Å, and hollows of different stacking aren't told apart. Wavenumbers are with the slab held still, so by the reduced mass the stretch of a bond to one of its atoms is too low, by up to about half where that atom is much the lighter.", "search": "The learned potential PET-MAD relaxed 112 starts, which were made by docking it at random sites. It then tried 96 changes to the lowest. Another learned potential relaxed 144 more starts. DFT relaxed 5 of the proposed structures.", "known_errors": ["Against 9 binding energies of H, O and small molecules on Ru, Rh and Ir, derived from measurements, the mean absolute error was 0.33 eV (29% of the mean size) in rev-vdW-DF2, 0.49 (43%) in r²SCAN+rVV10, 0.33 (29%) in optB88-vdW and 0.29 (25%) in RPBE. In rev-vdW-DF2, all of them were too strong. RPBE's error is mostly that of NH₃ and two alkanes, which it binds too weakly or not at all. In rev-vdW-DF2, 7 differences between them of over 0.2 eV (0.61 on average) were 25% off, and 100% had the right sign. So rev-vdW-DF2 missed our pass mark (0.2 eV and 25%, with differences under 50% off and 85% right in sign). Trends between faces are barely tested. No measured case had a halogen, a precursor or a large ligand, or was on Mo or a compound.", "A random 75 early fragments were searched again, about three times as hard and from another seed. In rev-vdW-DF2 that found a state over 0.1 eV lower (3% of a mean formation energy) in 6 of them, by at most 0.8 eV. The larger ones among them had had about 50 to 65 starts on PET-MAD, where later ones have 112."], "first_starts_that_became_something_else_on_PET-MAD": {"SiOC(CH3)(CHC(CH3)(O))* + H*": 25, "cyclo[C(CH3)(CHC(CH3)(O))OSi]* + H*": 8, "acac* + SiH*": 8, "cyclo[C(CH3)CHC(CH3)OSiHO]*": 5, "others": 13}, "formation_energy_eV": {"reaction": "5 CH4(g) + 2 H2O(g) + SiH4(g) → SiHOC(CH3)(CHC(CH3)(O))* + 10 H2(g)", "rev-vdW-DF2": 0.86, "r²SCAN+rVV10": 1.03, "optB88-vdW": 0.99, "RPBE": 3.85, "range": "2.99 eV, 178% of their mean size (0.17 eV without RPBE)", "signs": "agree"}, "in_rev-vdW-DF2": {"bonded": "C to 1 Ru (×3); O to 1 Ru (×2); Si to 5 Ru; H to 1 Ru", "bonds_to_the_slab_Å": {"C5–Ru(s)": [2.27], "O6–Ru(s)": [2.0], "C7–Ru(s)": [2.23], "C9–Ru(s)": [2.27], "O14–Ru(s)": [2.3], "Si15–Ru(s)": [2.41, 2.44, 2.44, 2.46, 2.79], "H16–Ru(s)": [1.71]}, "own_bonds_Å": {"C1–C5": 1.51, "C5–O6": 1.34, "C5–C7": 1.44, "C7–C9": 1.49, "C9–C10": 1.52, "C9–O14": 1.47, "O14–Si15": 1.75}, "bader_charge_e": -0.44, "bader_charges_e": {"C1": 0.02, "C5": 0.54, "O6": -1.01, "C7": -0.13, "C9": 0.28, "C10": 0.02, "O14": -1.24, "Si15": 1.22}, "work_function_eV": {"clean": 4.87, "with_it": 4.61}, "d_band_centre_of_the_bonded_atoms_when_clean_eV": -1.44, "largest_move_of_a_slab_atom_Å": 0.16, "wavenumbers_cm-1": "87 97 129 144 168 185 216 237 248 259 272 295 313 324 346 401 423 453 474 566 582 628 739 793 846 916 980 994 1000 1027 1137 1162 1268 1339 1346 1377 1407 1415 1417 1428 1556 2891 2926 2962 2993 3012 3022 3030", "poses_and_their_eV_above_it_on_the_structures_mesh": [["C to 1 Ru (×3); O to 1 Ru (×2); Si to 5 Ru; H to 1 Ru", 0.0], ["C to 1 Ru (×3); O to 2 Ru; Si to 5 Ru; H to 1 Ru", 0.17]], "structure_Å": "C1 0.00 0.00 2.89; H2 -0.16 -1.09 2.93; H3 0.15 0.37 3.92; H4 -0.90 0.48 2.49; C5 1.21 0.38 2.06; O6 1.36 1.70 1.89; C7 2.22 -0.62 1.86; H8 2.02 -1.55 2.40; C9 3.63 -0.55 1.38; C10 4.61 -1.34 2.22; H11 5.61 -1.36 1.76; H12 4.27 -2.38 2.34; H13 4.69 -0.87 3.22; O14 4.05 0.85 1.26; Si15 5.51 1.28 0.40; H16 6.26 2.77 1.32; Ru(s) 0.96 -0.58 0.02; Ru(s) 0.72 2.16 0.05; Ru(s) 3.31 -1.54 -0.64; Ru(s) 2.98 1.09 -0.77; Ru(s) 5.04 2.70 -1.53; Ru(s) 5.36 -0.11 -1.57; Ru(s) 7.30 2.91 -0.04; Ru(s) 7.62 0.17 -0.11"}, "doubts": ["Some of these results are doubtful; see the notes after them."], "notes_on_the_results": {"doubts": ["It is 0.17 eV higher in rev-vdW-DF2 in the lowest pose found with no bond past the usual limit.", "In DFT 3 of its 5 starts didn't stay whole, and the lowest of those became SiOC(CH3)(CHC(CH3)(O))* + H*, so this minimum may be a high and short-lived one, whose energy is no guide to how strongly the face binds it."]}, "run_times": ["a search for a fragment's poses with the learned potential PET-MAD (96 atoms): 944 s on 16 vCPUs (AMD EPYC).", "relaxations with a learned potential, and not DFT (96 atoms): 35 s on one shared H100.", "rev-vdW-DF2 relaxation of a slab, 6 runs (80 to 96 atoms): 45 to 881 s each on 16 vCPUs (AMD EPYC, Intel Xeon).", "rev-vdW-DF2 single point on a slab, with a search for lower electronic states, 3 runs (80 to 96 atoms): 31 to 499 s each on 16 vCPUs (AMD EPYC).", "r²SCAN+rVV10 single point on a slab, with a search for lower electronic states, 2 runs (80 to 96 atoms): 170 to 370 s each on 16 vCPUs (AMD EPYC, Intel Xeon).", "optB88-vdW single point on a slab, with a search for lower electronic states, 2 runs (80 to 96 atoms): 45 to 193 s each on 16 vCPUs (AMD EPYC, Intel Xeon).", "RPBE single point on a slab, with a search for lower electronic states, 2 runs (80 to 96 atoms): 39 to 61 s each on 16 vCPUs (AMD EPYC).", "rev-vdW-DF2 force constants of an adsorbate by finite differences in the DFT code, 3 runs (96 atoms): 893 to 2,541 s each on 16 vCPUs (AMD EPYC, Intel Xeon)."]}